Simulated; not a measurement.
{"formula": "PdCrO4", "space_group": "Cmmm", "property": "band gap and magnetic moments under pressure", "method": {"name": "r²SCAN, from cells of slightly less and more volume with the shape and atoms relaxed, at 0 K", "program": "dft", "known_error": "In our tests of r²SCAN on nine mostly stiff crystals without moments, the gap's dE/d ln V was on average 1.0 eV from the measured one and its dE/dP 7 meV per GPa, though a soft crystal's error per GPa can be many times that, and those tests say nothing of a magnet's slopes."}, "notes": ["The remaining notes are on the crystal's structure and ground state.", "r²SCAN can choose the wrong magnetic order, or give one to a crystal that really has none."], "caution": "The crystal's structure or ground state is in some doubt; see the notes after the results.", "values": {"gap_slope_with_pressure_meV_per_GPa": 9.4, "gap_slope_with_log_volume_eV": -2.32, "least_direct_gap_slope_with_log_volume_eV": -1.35, "log_moment_slope_with_log_volume": 0.65, "hydrostatic_bulk_modulus_GPa": 248}, "structure": {"cell": {"a": 6.341, "b": 6.268, "c": 3.009}, "sites": [["Pd", "2a", 0, 0, 0], ["Cr", "2c", 0.5, 0, 0.5], ["O", "4g", 0.3127, 0, 0], ["O", "4j", 0, 0.2046, 0.5]], "relaxed_in": "r²SCAN", "starting_structure": "a calculated one, made by putting other elements into a structure from the Materials Project or the Crystallography Open Database and relaxing it with the learned potential PET-OMat"}, "ground_state": {"method": "r²SCAN", "program": "dft", "energy_above_hull_meV_per_atom": 37, "band_gap_eV": 0.23, "magnetic_order": "antiferromagnetic"}, "notes_on_the_results": {"notes": ["With 1% less and more volume (steps of 0.01 in ln V), and the shape and atoms relaxed, in the same magnetic order, the pressure changes by +2.54 and −2.42 GPa, which is a bulk modulus of 248 GPa. Each 1% of volume changes a by 0.39%, b by 0.37% and c by 0.24%.", "The r²SCAN gap changes by +23 meV when squeezed and by −23 meV when stretched, so dE/d ln V is −2.32 eV and dE/dP is 9.4 meV per GPa.", "The least direct gap changes by +14 meV when squeezed and by −13 meV when stretched, so its dE/d ln V is −1.35 eV and its dE/dP is 5.5 meV per GPa.", "The integral of the spin density's size, which is 0.37 μB per atom, changes by −0.65% when squeezed and by +0.66% when stretched, so d ln m/d ln V is 0.65.", "The remaining notes are on the crystal's structure and ground state.", "Another structure of this formula, one built by analogy with a form of NiCrO₄, in space group Cmcm, lies 15 meV per atom below the crystal.", "Without a U, the gap in r²SCAN of a compound with moments on an open d shell can be several times too narrow."]}, "run_times": {"this_property": ["r²SCAN relaxation in a fixed cell, 6 runs (12 atoms, 300 k-points, spin-polarised): from 7 s (1 step) to 19 s (4 steps) on 16 vCPUs (AMD EPYC), summing to 68 s.", "r²SCAN single point with band energies, 3 runs (12 atoms, 300 k-points, spin-polarised): from 13 s (bands at 190 k-points) to 14 s (bands at 156 k-points) on 16 vCPUs (AMD EPYC), summing to 40 s.", "Together these used 29 vCPU-minutes."]}}